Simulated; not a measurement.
{"material": "Pb(111) on SrVO₃(110) (cubic perovskite structure)", "family": "metal films on metallic oxides", "design": {"metal": "Pb(111)", "substrate": "SrVO3(110)"}, "interface": "Pb(111) on SrVO₃(110) (cubic perovskite structure)", "metal_structure": "fcc", "model": "A clean film on a clean face, at 0 K. It is strained to a common cell with at least six of its atoms to a layer, and never to a smaller one or a multiple of that, even where the two lattices match, so it usually meets the face at many different sites. The work of adhesion is the work to part them, or twice the metal's surface energy if that is less. The contact angle follows from it by the Young–Dupré equation.", "method": "r²SCAN+rVV10 with PAW at 450 eV, in the DFT code. The learned potential PET-MAD searched for the face's reconstruction and the film's placing, and DFT relaxed the lowest that it found, with the ceramic's lower half held and the film's outer layers rigid. There is no dipole correction. Each material's crystal and surface energy, and an insulator's band edges, were calculated once beforehand, and aren't among this design's timed runs.", "check_against_measurements": {"summary": "No measurement of wetting was found for these crystals, so the values are unchecked. On insulating oxides and halides, the same method's changes were 0.73 J/m² off, against 0.84 for predicting none.", "properties": {}}, "warnings": ["This face is polar, so half of its outermost plane was moved to the slab's other side. A real one may be compensated otherwise."], "caution": "Some of these results are doubtful; see the notes after them.", "work_of_adhesion_J_per_m2": 0.51, "work_to_part_J_per_m2": 0.51, "work_to_part_before_sides_relax_J_per_m2": 0.6, "work_to_part_by_PET_MAD_J_per_m2": 0.26, "given_back_as_sides_relax_J_per_m2": {"film": 0.04, "ceramic": 0.05}, "contact_angle_degrees": 85, "metal_surface_energy_J_per_m2": 0.47, "ceramic_surface_energy_mean_of_both_faces_J_per_m2": 1.66, "first_layer_above_highest_ceramic_atom_angstrom": 2.43, "first_layer_to_nearest_ceramic_atom": {"Pb–O": {"least_angstrom": 2.39, "mean_angstrom": 3.05, "film_atoms": 10, "film_atoms_near_the_least": 4, "near_means_within_angstrom": 0.35}, "Pb–V": {"least_angstrom": 3.66, "mean_angstrom": 4.09, "film_atoms": 10, "film_atoms_near_the_least": 4, "near_means_within_angstrom": 0.35}, "Pb–Sr": {"least_angstrom": 3.86, "mean_angstrom": 4.09, "film_atoms": 10, "film_atoms_near_the_least": 8, "near_means_within_angstrom": 0.35}}, "in_the_top_angstrom_of_a_cell_of_the_bare_face": "1 O", "area_angstrom2": 103.1, "film_principal_strains": [0.0315, -0.0597], "angle_as_laid_between_film_shortest_in_plane_bond_and_face_shortest_repeat_degrees": 8.9, "k_mesh": [4, 2, 1], "crystals": ["SrVO₃ is indexed in Pm-3m, with a = 3.818 Å, as DFT relaxed it. It started from the Crystallography Open Database's entry 1512117, which PET-MAD relaxed first."], "structure_relaxed_by_PET_MAD": {"cell_angstrom": [[-5.399, 3.818, 0.0], [-10.798, -11.453, 0.0], [0.0, 0.0, 32.753]], "elements": ["O", "O", "O", "O", "O", "V", "V", "V", "V", "V", "O", "O", "O", "O", "O", "Sr", "Sr", "Sr", "Sr", "Sr", "O", "O", "O", "O", "O", "O", "O", "O", "O", "O", "V", "V", "V", "V", "V", "O", "O", "O", "O", "O", "Sr", "Sr", "Sr", "Sr", "Sr", "O", "O", "O", "O", "O", "O", "O", "O", "O", "O", "V", "V", "V", "V", "V", "O", "O", "O", "O", "O", "Sr", "Sr", "Sr", "Sr", "Sr", "O", "O", "O", "O", "O", "O", "O", "O", "O", "O", "V", "V", "V", "V", "V", "O", "O", "O", "O", "O", "Sr", "Sr", "Sr", "Sr", "Sr", "O", "O", "O", "O", "O", "Pb", "Pb", "Pb", "Pb", "Pb", "Pb", "Pb", "Pb", "Pb", "Pb", "Pb", "Pb", "Pb", "Pb", "Pb", "Pb", "Pb", "Pb", "Pb", "Pb", "Pb", "Pb", "Pb", "Pb", "Pb", "Pb", "Pb", "Pb", "Pb", "Pb", "Pb", "Pb", "Pb", "Pb", "Pb", "Pb", "Pb", "Pb", "Pb", "Pb"], "positions_angstrom": [[-12.087, -5.726, 5.5], [-6.688, -1.908, 5.5], [-6.688, -5.726, 5.5], [-12.087, -9.543, 5.5], [-6.688, 1.91, 5.5], [-13.324, -5.718, 6.653], [-7.924, -1.9, 6.653], [-7.924, -5.718, 6.653], [-13.324, -9.536, 6.653], [-2.525, -1.9, 6.653], [-13.622, -7.637, 6.605], [-8.222, -3.819, 6.605], [-8.222, -7.637, 6.605], [-2.823, -0.001, 6.605], [-8.222, -0.001, 6.605], [-10.813, -7.632, 6.672], [-5.414, -3.814, 6.672], [-10.813, -3.814, 6.672], [-0.014, 0.004, 6.672], [-5.414, 0.004, 6.672], [-12.269, -5.727, 8.088], [-6.87, -1.909, 8.088], [-6.87, -5.727, 8.088], [-12.269, -9.545, 8.088], [-6.87, 1.909, 8.088], [-9.58, -9.544, 7.831], [-9.58, -1.909, 7.831], [-9.58, -5.727, 7.831], [-4.181, 1.909, 7.831], [-4.181, -1.909, 7.831], [-10.817, -5.728, 9.356], [-5.418, -1.91, 9.356], [-5.418, -5.728, 9.356], [-10.817, -9.545, 9.356], [-5.418, 1.908, 9.356], [-10.809, -7.635, 9.327], [-5.41, -3.817, 9.327], [-10.809, -3.817, 9.327], [-0.011, 0.0, 9.327], [-5.41, 0.0, 9.327], [-13.564, -7.636, 9.336], [-8.165, -3.818, 9.336], [-8.165, -7.636, 9.336], [-2.765, 0.0, 9.336], [-8.165, 0.0, 9.336], [-9.449, -9.545, 10.686], [-9.449, -1.909, 10.686], [-9.449, -5.727, 10.686], [-4.049, 1.909, 10.686], [-4.049, -1.909, 10.686], [-12.148, -5.727, 10.686], [-6.749, -1.909, 10.686], [-6.749, -5.727, 10.686], [-12.148, -9.545, 10.686], [-6.749, 1.909, 10.686], [-13.515, -5.728, 12.032], [-8.118, -1.906, 12.029], [-8.116, -5.729, 12.031], [-2.719, 1.91, 12.032], [-2.719, -1.904, 12.031], [-13.503, -7.636, 12.061], [-8.1, -3.819, 12.062], [-8.101, -7.638, 12.061], [-2.706, 0.002, 12.061], [-8.104, 0.002, 12.062], [-10.856, -7.637, 12.026], [-5.456, -3.823, 12.028], [-10.854, -3.821, 12.027], [-0.06, -0.0, 12.025], [-5.46, -0.002, 12.026], [-12.245, -5.734, 13.557], [-6.864, -1.9, 13.561], [-6.855, -5.732, 13.558], [-12.25, -9.542, 13.558], [-6.858, 1.921, 13.557], [-9.543, -9.548, 13.313], [-9.546, -1.914, 13.303], [-9.544, -5.736, 13.307], [-4.145, 1.911, 13.317], [-4.146, -1.905, 13.315], [-10.65, -5.737, 14.707], [-5.266, -1.918, 14.706], [-10.644, -1.924, 14.714], [-10.66, -9.55, 14.702], [-5.269, 1.902, 14.699], [-10.877, -7.64, 14.778], [-5.48, -3.812, 14.759], [-10.871, -3.827, 14.763], [-0.091, 0.007, 14.777], [-5.497, 0.017, 14.766], [-13.51, -7.633, 14.75], [-8.102, -3.826, 14.73], [-8.101, -7.641, 14.738], [-2.72, 0.004, 14.762], [-8.124, 0.005, 14.752], [-9.376, -9.54, 15.926], [-9.409, -1.902, 15.927], [-9.368, -5.729, 15.92], [-4.008, 1.928, 15.938], [-4.049, -1.876, 15.95], [-23.567, -6.693, 18.492], [-20.89, -8.669, 18.377], [-21.696, -11.978, 18.429], [-24.358, -9.989, 18.393], [-25.009, -13.414, 18.331], [-25.437, -16.94, 18.338], [-27.713, -11.541, 18.426], [-28.13, -15.026, 18.464], [-17.719, -7.078, 18.529], [-20.424, -5.207, 18.34], [-22.461, -5.088, 21.302], [-19.753, -7.006, 21.331], [-20.294, -10.455, 21.281], [-22.982, -8.516, 21.268], [-23.585, -11.895, 21.271], [-24.143, -15.322, 21.311], [-26.314, -10.036, 21.216], [-26.892, -13.454, 21.262], [-27.39, -16.891, 21.292], [-30.056, -14.972, 21.33], [-16.013, -7.577, 24.393], [-18.713, -5.668, 24.393], [-19.252, -9.104, 24.393], [-21.952, -7.195, 24.393], [-22.492, -10.631, 24.393], [-23.032, -14.067, 24.393], [-25.192, -8.722, 24.393], [-25.732, -12.158, 24.393], [-26.272, -15.594, 24.393], [-28.971, -13.685, 24.393], [-23.932, -7.068, 27.253], [-21.232, -8.976, 27.253], [-21.772, -12.412, 27.253], [-24.472, -10.504, 27.253], [-25.012, -13.94, 27.253], [-25.552, -17.376, 27.253], [-27.711, -12.031, 27.253], [-28.251, -15.467, 27.253], [-17.993, -7.449, 27.253], [-20.692, -5.54, 27.253]]}, "structure_relaxed_by_DFT": {"cell_angstrom": [[-5.399, 3.818, 0.0], [-10.798, -11.453, 0.0], [0.0, 0.0, 32.753]], "elements": ["O", "O", "O", "O", "O", "V", "V", "V", "V", "V", "O", "O", "O", "O", "O", "Sr", "Sr", "Sr", "Sr", "Sr", "O", "O", "O", "O", "O", "O", "O", "O", "O", "O", "V", "V", "V", "V", "V", "O", "O", "O", "O", "O", "Sr", "Sr", "Sr", "Sr", "Sr", "O", "O", "O", "O", "O", "O", "O", "O", "O", "O", "V", "V", "V", "V", "V", "O", "O", "O", "O", "O", "Sr", "Sr", "Sr", "Sr", "Sr", "O", "O", "O", "O", "O", "O", "O", "O", "O", "O", "V", "V", "V", "V", "V", "O", "O", "O", "O", "O", "Sr", "Sr", "Sr", "Sr", "Sr", "O", "O", "O", "O", "O", "Pb", "Pb", "Pb", "Pb", "Pb", "Pb", "Pb", "Pb", "Pb", "Pb", "Pb", "Pb", "Pb", "Pb", "Pb", "Pb", "Pb", "Pb", "Pb", "Pb", "Pb", "Pb", "Pb", "Pb", "Pb", "Pb", "Pb", "Pb", "Pb", "Pb", "Pb", "Pb", "Pb", "Pb", "Pb", "Pb", "Pb", "Pb", "Pb", "Pb"], "positions_angstrom": [[-12.087, -5.726, 5.5], [-6.688, -1.908, 5.5], [-6.688, -5.726, 5.5], [-12.087, -9.543, 5.5], [-6.688, 1.91, 5.5], [-13.324, -5.718, 6.653], [-7.924, -1.9, 6.653], [-7.924, -5.718, 6.653], [-13.324, -9.536, 6.653], [-2.525, -1.9, 6.653], [-13.622, -7.637, 6.605], [-8.222, -3.819, 6.605], [-8.222, -7.637, 6.605], [-2.823, -0.001, 6.605], [-8.222, -0.001, 6.605], [-10.813, -7.632, 6.672], [-5.414, -3.814, 6.672], [-10.813, -3.814, 6.672], [-0.014, 0.004, 6.672], [-5.414, 0.004, 6.672], [-12.269, -5.727, 8.088], [-6.87, -1.909, 8.088], [-6.87, -5.727, 8.088], [-12.269, -9.545, 8.088], [-6.87, 1.909, 8.088], [-9.58, -9.544, 7.831], [-9.58, -1.909, 7.831], [-9.58, -5.727, 7.831], [-4.181, 1.909, 7.831], [-4.181, -1.909, 7.831], [-10.817, -5.728, 9.356], [-5.418, -1.91, 9.356], [-5.418, -5.728, 9.356], [-10.817, -9.545, 9.356], [-5.418, 1.908, 9.356], [-10.809, -7.635, 9.327], [-5.41, -3.817, 9.327], [-10.809, -3.817, 9.327], [-0.011, 0.0, 9.327], [-5.41, 0.0, 9.327], [-13.564, -7.636, 9.336], [-8.165, -3.818, 9.336], [-8.165, -7.636, 9.336], [-2.765, 0.0, 9.336], [-8.165, 0.0, 9.336], [-9.449, -9.545, 10.686], [-9.449, -1.909, 10.686], [-9.449, -5.727, 10.686], [-4.049, 1.909, 10.686], [-4.049, -1.909, 10.686], [-12.148, -5.727, 10.686], [-6.749, -1.909, 10.686], [-6.749, -5.727, 10.686], [-12.148, -9.545, 10.686], [-6.749, 1.909, 10.686], [-13.511, -5.73, 12.02], [-8.118, -1.904, 12.022], [-8.112, -5.727, 12.023], [-2.714, 1.909, 12.021], [-2.716, -1.905, 12.022], [-13.503, -7.636, 12.048], [-8.103, -3.817, 12.05], [-8.102, -7.638, 12.049], [-2.709, 0.002, 12.048], [-8.106, 0.003, 12.05], [-10.849, -7.635, 12.025], [-5.454, -3.824, 12.031], [-10.849, -3.819, 12.031], [-0.055, -0.0, 12.024], [-5.456, -0.001, 12.027], [-12.246, -5.731, 13.543], [-6.864, -1.899, 13.54], [-6.859, -5.727, 13.538], [-12.247, -9.546, 13.537], [-6.857, 1.92, 13.536], [-9.554, -9.55, 13.295], [-9.56, -1.907, 13.29], [-9.556, -5.733, 13.291], [-4.154, 1.914, 13.301], [-4.154, -1.901, 13.303], [-10.648, -5.742, 14.704], [-5.269, -1.921, 14.696], [-10.639, -1.93, 14.718], [-10.66, -9.551, 14.69], [-5.271, 1.905, 14.69], [-10.885, -7.643, 14.774], [-5.49, -3.807, 14.76], [-10.879, -3.819, 14.766], [-0.101, 0.003, 14.776], [-5.505, 0.017, 14.764], [-13.51, -7.639, 14.722], [-8.103, -3.826, 14.722], [-8.1, -7.644, 14.715], [-2.724, 0.005, 14.736], [-8.121, 0.01, 14.742], [-9.341, -9.551, 15.881], [-9.379, -1.892, 15.89], [-9.345, -5.733, 15.882], [-3.978, 1.924, 15.902], [-4.027, -1.871, 15.923], [-23.624, -6.751, 18.442], [-20.999, -8.804, 18.243], [-21.782, -12.177, 18.327], [-24.327, -10.074, 18.413], [-25.021, -13.492, 18.306], [-25.497, -17.016, 18.267], [-27.806, -11.712, 18.387], [-28.206, -15.153, 18.447], [-17.814, -7.16, 18.442], [-20.516, -5.278, 18.254], [-22.639, -5.173, 21.185], [-19.947, -7.109, 21.328], [-20.497, -10.558, 21.232], [-23.154, -8.569, 21.206], [-23.701, -11.978, 21.232], [-24.25, -15.441, 21.309], [-26.473, -10.179, 21.146], [-27.003, -13.618, 21.181], [-27.538, -17.037, 21.178], [-30.208, -15.087, 21.355], [-15.926, -7.488, 24.154], [-18.626, -5.579, 24.154], [-19.166, -9.015, 24.154], [-21.866, -7.106, 24.154], [-22.406, -10.542, 24.154], [-22.945, -13.978, 24.154], [-25.105, -8.633, 24.154], [-25.645, -12.069, 24.154], [-26.185, -15.505, 24.154], [-28.885, -13.596, 24.154], [-23.845, -6.978, 27.014], [-21.146, -8.887, 27.014], [-21.686, -12.323, 27.014], [-24.385, -10.414, 27.014], [-24.925, -13.85, 27.014], [-25.465, -17.287, 27.014], [-27.625, -11.942, 27.014], [-28.165, -15.378, 27.014], [-17.906, -7.36, 27.014], [-20.606, -5.451, 27.014]]}, "notes_on_the_results": {"known_limit": "There is no Hubbard U, and no spin unless the metal is a magnet, so the oxide's metal ions at the cut face may be poorly described. "}, "run_times": ["search of a film's placings with PET-MAD (140 atoms): 163 s on 16 vCPUs (AMD EPYC).", "r²SCAN+rVV10 relaxation of a slab, 5 runs (40 to 140 atoms): 55 to 385 s each on 16 vCPUs (AMD EPYC, Intel Xeon)."]}